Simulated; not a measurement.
{"series": "Core levels of the products of the adsorption of TaCl5 on bare oxides", "what_changes": "the oxide", "about": "These values are gathered from the members' own records, and the series may have further members that aren't given here. A pair of members is compared in the methods that have both. The methods disagree on it if two put it in opposite orders, each by more than any stated margin, and it's otherwise too close to tell if one is within that margin. Signs are counted likewise. A percentage is null where the mean size is within the margin. Agreement between methods doesn't show that they're right.", "quantities": [{"quantity": "Ta 4f7/2 binding energy from the clean face's vacuum level, in eV", "methods_and_checks": ["Plane-wave PAW DFT in VASP 6.6.1, as the difference of total energies with and without a core hole, corrected on a surface for the hole's periodic images. Each functional takes the same structure, which r²SCAN+rVV10 in our DFT code relaxed, mostly from a learned potential's proposal. Each element's binding energies are tied to one measured line, so the functionals' agreement on their size shows little, and it's their changes between members that test them. The runs have a frozen core, and on our test molecules r²SCAN's 2p shifts of Al, Si, P and S were on average 6 to 7% larger than all-electron PySCF's, by up to 0.6 eV, and some metals' were off by as large a share or more. A small shift whose initial- and final-state parts nearly cancel can be off by a larger one. A member with unlike atoms of an element gives the sort that its note names. Unless the quantity names an element, that atom can be of another element from one member to the next, as the one that binds comes first. Outside metals each face has its own zero, its vacuum level, so a change of binding energy between faces includes that of their potentials, and spectra wouldn't show it as it stands. Members can differ in their site and coverage, and their own records have the known errors."], "members": [{"member": "bare β-Ga₂O₃(010)", "note": "4f7/2 of Ta in Cl4Ta, bonded to 4 Cl, and to 2 O of the surface; its own record has a doubt; its sort is unchecked against measurements. Its energy was slow to settle, probably as electrons drifted into a level that the hole pulls down, so every functional's value may include some or all of that transfer.", "r²SCAN": 32.47, "HSE06": 32.54, "PBEsol": 31.84}, {"member": "bare bixbyite In₂O₃(111)", "note": "4f7/2 of Ta in Cl4Ta, bonded to 4 Cl, and to 2 O of the surface; its sort is unchecked against measurements", "r²SCAN": 31.46, "HSE06": 31.45, "PBEsol": 30.88}], "agreement": {"margin": 0.1, "all methods": {"on_each_member's_sign": {"agree": 2, "disagree": 0}, "on_each_pair's_order": {"agree": 1, "disagree": 0}}, "HSE06 against r²SCAN": {"on_each_member's_sign": {"agree": 2, "disagree": 0}, "on_each_pair's_order": {"agree": 1, "disagree": 0}, "mean_difference": 0.03, "mean_absolute_difference_as_percent_of_the_mean_size": 0.1, "mean_absolute_difference_in_changes_between_members_as_percent_of_their_mean_size": 7.9}, "PBEsol against r²SCAN": {"on_each_member's_sign": {"agree": 2, "disagree": 0}, "on_each_pair's_order": {"agree": 1, "disagree": 0}, "mean_difference": -0.605, "mean_absolute_difference_as_percent_of_the_mean_size": 1.9, "mean_absolute_difference_in_changes_between_members_as_percent_of_their_mean_size": 5.0}}}, {"quantity": "shift from free TaCl5's Ta bonded to 5 Cl, in eV", "methods_and_checks": ["Plane-wave PAW DFT in VASP 6.6.1, as the difference of total energies with and without a core hole, corrected on a surface for the hole's periodic images. Each functional takes the same structure, which r²SCAN+rVV10 in our DFT code relaxed, mostly from a learned potential's proposal. Each element's binding energies are tied to one measured line, so the functionals' agreement on their size shows little, and it's their changes between members that test them. The runs have a frozen core, and on our test molecules r²SCAN's 2p shifts of Al, Si, P and S were on average 6 to 7% larger than all-electron PySCF's, by up to 0.6 eV, and some metals' were off by as large a share or more. A small shift whose initial- and final-state parts nearly cancel can be off by a larger one. A member with unlike atoms of an element gives the sort that its note names. Unless the quantity names an element, that atom can be of another element from one member to the next, as the one that binds comes first. Outside metals each face has its own zero, its vacuum level, so a change of binding energy between faces includes that of their potentials, and spectra wouldn't show it as it stands. Members can differ in their site and coverage, and their own records have the known errors."], "members": [{"member": "bare β-Ga₂O₃(010)", "note": "4f7/2 of Ta in Cl4Ta, bonded to 4 Cl, and to 2 O of the surface; counted from free TaCl5's Ta bonded to 5 Cl; its own record has a doubt; its sort is unchecked against measurements. Its energy was slow to settle, probably as electrons drifted into a level that the hole pulls down, so every functional's value may include some or all of that transfer.", "r²SCAN": -1.38, "HSE06": -1.31, "PBEsol": -1.41}, {"member": "bare bixbyite In₂O₃(111)", "note": "4f7/2 of Ta in Cl4Ta, bonded to 4 Cl, and to 2 O of the surface; counted from free TaCl5's Ta bonded to 5 Cl; its sort is unchecked against measurements", "r²SCAN": -2.38, "HSE06": -2.39, "PBEsol": -2.37}], "agreement": {"margin": 0.1, "all methods": {"on_each_member's_sign": {"agree": 2, "disagree": 0}, "on_each_pair's_order": {"agree": 1, "disagree": 0}}, "HSE06 against r²SCAN": {"on_each_member's_sign": {"agree": 2, "disagree": 0}, "on_each_pair's_order": {"agree": 1, "disagree": 0}, "mean_difference": 0.03, "mean_absolute_difference_as_percent_of_the_mean_size": 2.1, "mean_absolute_difference_in_changes_between_members_as_percent_of_their_mean_size": 8.0}, "PBEsol against r²SCAN": {"on_each_member's_sign": {"agree": 2, "disagree": 0}, "on_each_pair's_order": {"agree": 1, "disagree": 0}, "mean_difference": -0.01, "mean_absolute_difference_as_percent_of_the_mean_size": 1.1, "mean_absolute_difference_in_changes_between_members_as_percent_of_their_mean_size": 4.0}}}, {"quantity": "Cl 2p3/2 binding energy from the clean face's vacuum level, in eV", "methods_and_checks": ["Plane-wave PAW DFT in VASP 6.6.1, as the difference of total energies with and without a core hole, corrected on a surface for the hole's periodic images. Each functional takes the same structure, which r²SCAN+rVV10 in our DFT code relaxed, mostly from a learned potential's proposal. Each element's binding energies are tied to one measured line, so the functionals' agreement on their size shows little, and it's their changes between members that test them. The runs have a frozen core, and on our test molecules r²SCAN's 2p shifts of Al, Si, P and S were on average 6 to 7% larger than all-electron PySCF's, by up to 0.6 eV, and some metals' were off by as large a share or more. A small shift whose initial- and final-state parts nearly cancel can be off by a larger one. A member with unlike atoms of an element gives the sort that its note names. Unless the quantity names an element, that atom can be of another element from one member to the next, as the one that binds comes first. Outside metals each face has its own zero, its vacuum level, so a change of binding energy between faces includes that of their potentials, and spectra wouldn't show it as it stands. Members can differ in their site and coverage, and their own records have the known errors."], "members": [{"member": "bare β-Ga₂O₃(010)", "note": "2p3/2 of Cl, bonded to 2 Ga of the surface; its sort is unchecked against measurements", "r²SCAN": 205.52, "HSE06": 205.53, "PBEsol": 205.49}, {"member": "bare bixbyite In₂O₃(111)", "note": "2p3/2 of Cl, bonded to 2 In of the surface; its sort is unchecked against measurements", "r²SCAN": 203.39, "HSE06": 203.37, "PBEsol": 203.44}], "agreement": {"margin": 0.1, "all methods": {"on_each_member's_sign": {"agree": 2, "disagree": 0}, "on_each_pair's_order": {"agree": 1, "disagree": 0}}, "HSE06 against r²SCAN": {"on_each_member's_sign": {"agree": 2, "disagree": 0}, "on_each_pair's_order": {"agree": 1, "disagree": 0}, "mean_difference": -0.005, "mean_absolute_difference_as_percent_of_the_mean_size": 0.0, "mean_absolute_difference_in_changes_between_members_as_percent_of_their_mean_size": 1.4}, "PBEsol against r²SCAN": {"on_each_member's_sign": {"agree": 2, "disagree": 0}, "on_each_pair's_order": {"agree": 1, "disagree": 0}, "mean_difference": 0.01, "mean_absolute_difference_as_percent_of_the_mean_size": 0.0, "mean_absolute_difference_in_changes_between_members_as_percent_of_their_mean_size": 3.8}}}, {"quantity": "shift from free TaCl5's Cl bonded to Ta, in eV", "methods_and_checks": ["Plane-wave PAW DFT in VASP 6.6.1, as the difference of total energies with and without a core hole, corrected on a surface for the hole's periodic images. Each functional takes the same structure, which r²SCAN+rVV10 in our DFT code relaxed, mostly from a learned potential's proposal. Each element's binding energies are tied to one measured line, so the functionals' agreement on their size shows little, and it's their changes between members that test them. The runs have a frozen core, and on our test molecules r²SCAN's 2p shifts of Al, Si, P and S were on average 6 to 7% larger than all-electron PySCF's, by up to 0.6 eV, and some metals' were off by as large a share or more. A small shift whose initial- and final-state parts nearly cancel can be off by a larger one. A member with unlike atoms of an element gives the sort that its note names. Unless the quantity names an element, that atom can be of another element from one member to the next, as the one that binds comes first. Outside metals each face has its own zero, its vacuum level, so a change of binding energy between faces includes that of their potentials, and spectra wouldn't show it as it stands. Members can differ in their site and coverage, and their own records have the known errors."], "members": [{"member": "bare β-Ga₂O₃(010)", "note": "2p3/2 of Cl, bonded to 2 Ga of the surface; counted from free TaCl5's Cl bonded to Ta (the mean of 5 such atoms, at 205.97 eV in r²SCAN, which lie from 205.54 to 206.26); its sort is unchecked against measurements", "r²SCAN": -0.45, "HSE06": -0.47, "PBEsol": -0.48}, {"member": "bare bixbyite In₂O₃(111)", "note": "2p3/2 of Cl, bonded to 2 In of the surface; counted from free TaCl5's Cl bonded to Ta (the mean of 5 such atoms, at 205.97 eV in r²SCAN, which lie from 205.54 to 206.26); its sort is unchecked against measurements", "r²SCAN": -2.57, "HSE06": -2.63, "PBEsol": -2.53}], "agreement": {"margin": 0.1, "all methods": {"on_each_member's_sign": {"agree": 2, "disagree": 0}, "on_each_pair's_order": {"agree": 1, "disagree": 0}}, "HSE06 against r²SCAN": {"on_each_member's_sign": {"agree": 2, "disagree": 0}, "on_each_pair's_order": {"agree": 1, "disagree": 0}, "mean_difference": -0.04, "mean_absolute_difference_as_percent_of_the_mean_size": 2.6, "mean_absolute_difference_in_changes_between_members_as_percent_of_their_mean_size": 1.9}, "PBEsol against r²SCAN": {"on_each_member's_sign": {"agree": 2, "disagree": 0}, "on_each_pair's_order": {"agree": 1, "disagree": 0}, "mean_difference": 0.005, "mean_absolute_difference_as_percent_of_the_mean_size": 2.3, "mean_absolute_difference_in_changes_between_members_as_percent_of_their_mean_size": 3.3}}}, {"quantity": "shift from the substrate's own line, of a surface atom that the species has changed, in eV", "methods_and_checks": ["Plane-wave PAW DFT in VASP 6.6.1, as the difference of total energies with and without a core hole, corrected on a surface for the hole's periodic images. Each functional takes the same structure, which r²SCAN+rVV10 in our DFT code relaxed, mostly from a learned potential's proposal. Each element's binding energies are tied to one measured line, so the functionals' agreement on their size shows little, and it's their changes between members that test them. The runs have a frozen core, and on our test molecules r²SCAN's 2p shifts of Al, Si, P and S were on average 6 to 7% larger than all-electron PySCF's, by up to 0.6 eV, and some metals' were off by as large a share or more. A small shift whose initial- and final-state parts nearly cancel can be off by a larger one. A member with unlike atoms of an element gives the sort that its note names. Unless the quantity names an element, that atom can be of another element from one member to the next, as the one that binds comes first. Outside metals each face has its own zero, its vacuum level, so a change of binding energy between faces includes that of their potentials, and spectra wouldn't show it as it stands. Members can differ in their site and coverage, and their own records have the known errors."], "members": [{"member": "bare β-Ga₂O₃(010)", "note": "2p3/2 of surface Ga bonded to 3 O, and to Cl of the species; its sort is unchecked against measurements", "r²SCAN": 0.27, "HSE06": 0.26, "PBEsol": 0.24}, {"member": "bare bixbyite In₂O₃(111)", "note": "3d5/2 of surface In bonded to 5 O, and to Cl of the species; the mean of 2 at 0.10 and 1 at 0.53 in r²SCAN; its sort is unchecked against measurements", "r²SCAN": 0.25, "HSE06": 0.24, "PBEsol": 0.22}], "agreement": {"margin": 0.1, "all methods": {"on_each_member's_sign": {"agree": 2, "disagree": 0}, "on_each_pair's_order": {"agree": 0, "disagree": 0, "too_close_to_tell": 1}}, "HSE06 against r²SCAN": {"on_each_member's_sign": {"agree": 2, "disagree": 0}, "on_each_pair's_order": {"agree": 0, "disagree": 0, "too_close_to_tell": 1}, "mean_difference": -0.01, "mean_absolute_difference_as_percent_of_the_mean_size": 3.8, "mean_absolute_difference_in_changes_between_members_as_percent_of_their_mean_size": null}, "PBEsol against r²SCAN": {"on_each_member's_sign": {"agree": 2, "disagree": 0}, "on_each_pair's_order": {"agree": 0, "disagree": 0, "too_close_to_tell": 1}, "mean_difference": -0.03, "mean_absolute_difference_as_percent_of_the_mean_size": 11.5, "mean_absolute_difference_in_changes_between_members_as_percent_of_their_mean_size": null}}}]}